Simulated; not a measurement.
{"material": "Cr(110) on LiTaO₃(10−10) (lithium niobate structure)", "family": "metal films on oxides and halides", "design": {"metal": "Cr(110)", "substrate": "LiTaO3(10-10)"}, "interface": "Cr(110) on LiTaO₃(10−10) (lithium niobate structure)", "metal_structure": "bcc", "model": "A clean film on a clean face, at 0 K. It is strained to a common cell with at least six of its atoms to a layer, and never to a smaller one or a multiple of that, even where the two lattices match, so it usually meets the face at many different sites. The work of adhesion is the work to part them, or twice the metal's surface energy if that is less. The contact angle follows from it by the Young–Dupré equation.", "method": "r²SCAN+rVV10 with PAW at 450 eV, in our DFT code. The learned potential PET-MAD searched for the face's reconstruction and the film's placing, and DFT relaxed the lowest that it found, with the ceramic's lower half held and the film's outer layers rigid. There is no dipole correction. Each material's crystal and surface energy, and an insulator's band edges, were calculated once beforehand, and aren't among this design's timed runs.", "check_against_measurements": {"summary": "The work of adhesion was compared with published wetting, mostly read at second hand (Harding 1970, Ogino 1973, Li 1992, Gladkikh 2015, and others). Nearly all is of liquid drops, whose works were divided by 0.78, the median ratio of the liquids' measured tensions to the calculated surface energies. On 46 pairs, changes were 0.73 J/m² off, against 0.84 for predicting none, but changes of substrate alone were no better than predicting none, and Fe, Co and Ni on silica came out about 1 J/m² too low. So the least change is supported only for a change of metal. A single contact angle, fitted to all pairs, does better, at 0.60. Pairs that reacted in the laboratory were left out, though some are allowed here, such as Ti on MgO. The angle was not scored, and the height and the barrier are unchecked. Three pairs that were found later, on Y₂O₃ and BaTiO₃, were missed by 0.4 to 0.6 J/m², and leave those figures nearly as they are. Only 16 of the listed crystals were compared, so the rest are unchecked, as are films of Sb, Bi and compounds.", "properties": {"work of adhesion": {"bar": "missed, with an error in a change of 0.73 J/m² where at most 0.45 was allowed, and 73% of signs right where 80% were needed", "least_change_taken_as_resolved": "0.8 J/m²"}}, "failed": {"a work of adhesion's change between two substrates": "an error in a change of 0.68 J/m², against a bar of 0.45 and 0.60 for predicting no change"}}, "warnings": ["A barrier below about 1 eV may be no barrier at all, since r²SCAN's Fermi level stops near its own conduction edge, which lies up to 0.8 eV below HSE06's.", "This method makes chromium far too magnetic, with 2.4 to 2.8 μB inside test films and a lattice constant of 2.945 Å in our DFT code, and 2.7 μB and 2.950 Å for the crystal in VASP, against a measured 0.62 μB and 2.884 Å (as quoted by Harris-Lee et al. 2021, arXiv:2103.02532). Held nonmagnetic, in cells of other strains, its surface energy was a quarter higher, and its work to part about 0.1 J/m² higher on three oxides and 1.0 higher on one nitride. So its values needn't be real chromium's.", "The pair was screened for reactions by a potential with no spin, which can miss this metal's.", "There is no Hubbard U, and no spin unless the metal is a magnet, so electrons that pass to the oxide's cations are poorly described."], "work_of_adhesion_J_per_m2": 1.88, "work_to_part_J_per_m2": 1.88, "work_to_part_before_sides_relax_J_per_m2": 2.76, "work_to_part_by_PET_MAD_J_per_m2": 1.71, "given_back_as_sides_relax_J_per_m2": {"film": 0.12, "ceramic": 0.76}, "contact_angle_degrees": 114, "metal_surface_energy_J_per_m2": 3.13, "ceramic_surface_energy_mean_of_both_faces_J_per_m2": 1.66, "first_layer_above_highest_ceramic_atom_angstrom": 1.53, "first_layer_to_nearest_ceramic_atom": {"Cr–O": {"least_angstrom": 1.98, "mean_angstrom": 2.31, "film_atoms": 12, "film_atoms_near_the_least": 10, "near_means_within_angstrom": 0.35}, "Cr–Li": {"least_angstrom": 2.46, "mean_angstrom": 3.26, "film_atoms": 12, "film_atoms_near_the_least": 4, "near_means_within_angstrom": 0.35}, "Cr–Ta": {"least_angstrom": 2.68, "mean_angstrom": 3.28, "film_atoms": 12, "film_atoms_near_the_least": 6, "near_means_within_angstrom": 0.35}}, "in_the_top_angstrom_of_a_cell_of_the_bare_face": "4 O and 2 Li", "area_angstrom2": 70.4, "film_principal_strains": [0.0029, -0.0461], "angle_as_laid_between_film_shortest_in_plane_bond_and_face_shortest_repeat_degrees": 0.0, "k_mesh": [5, 2, 1], "electron_barrier_with_HSE06_edges_eV": 0.63, "ceramic_HSE06_gap_on_its_mesh_eV": 5.48, "barrier_range_over_the_middle_atoms_eV": 1.2, "barrier_definition": "The bulk's HSE06 conduction edge, lined up on the electrostatic potential at the slab's middle atoms, less the slab's r²SCAN+rVV10 Fermi level. The range is the span of those atoms' line-ups. That span is between single sites of a thin, relaxed slab, and isn't the mean's error. In 173 test designs the innermost atoms alone moved the mean by at most about 0.25 eV.", "bulk_HSE06_and_r2SCAN_edges_seconds_on_16_CPUs": 25, "crystals": ["LiTaO₃ is indexed in R3c, with a = 5.116 Å, c = 13.763 Å, as DFT relaxed it. It started from the Crystallography Open Database's entry 2101846, which PET-MAD relaxed first."], "structure_relaxed_by_PET_MAD": {"cell_angstrom": [[-1.782, 4.795, 0.0], [-12.901, -4.795, 0.0], [0.0, 0.0, 27.278]], "elements": ["O", "O", "O", "O", "Li", "Li", "Ta", "Ta", "O", "O", "O", "O", "O", "O", "Li", "Li", "Ta", "Ta", "O", "O", "O", "O", "O", "O", "Li", "Li", "Ta", "Ta", "O", "O", "O", "O", "O", "O", "Li", "Li", "Ta", "Ta", "O", "O", "O", "O", "O", "O", "Li", "Li", "Ta", "Ta", "O", "O", "O", "O", "O", "O", "Li", "Li", "Ta", "Ta", "O", "O", "Cr", "Cr", "Cr", "Cr", "Cr", "Cr", "Cr", "Cr", "Cr", "Cr", "Cr", "Cr", "Cr", "Cr", "Cr", "Cr", "Cr", "Cr", "Cr", "Cr", "Cr", "Cr", "Cr", "Cr", "Cr", "Cr", "Cr", "Cr", "Cr", "Cr", "Cr", "Cr", "Cr", "Cr", "Cr", "Cr", "Cr", "Cr", "Cr", "Cr", "Cr", "Cr", "Cr", "Cr", "Cr", "Cr", "Cr", "Cr"], "positions_angstrom": [[-14.288, -0.324, 5.5], [-6.363, -1.895, 5.5], [-5.072, 1.772, 6.428], [-10.917, -2.257, 6.429], [-4.537, -1.643, 6.149], [-12.741, 0.679, 6.149], [-8.908, 1.935, 6.781], [-0.813, -0.092, 6.781], [-9.426, 0.166, 6.499], [-2.361, 0.91, 6.499], [-8.408, -1.944, 7.792], [-2.968, 3.173, 7.793], [-12.737, -3.861, 8.012], [-7.499, 1.798, 8.012], [-1.18, 2.362, 8.211], [-7.583, -0.162, 8.21], [-3.961, 1.321, 7.727], [-10.369, -1.19, 7.727], [-4.291, -0.567, 7.999], [-11.852, 0.025, 8.0], [-5.011, 1.967, 9.244], [-10.742, -2.364, 9.244], [-9.138, 0.026, 9.415], [-2.234, 1.204, 9.415], [-8.635, -3.21, 9.463], [-2.185, -0.812, 9.463], [-13.212, 0.546, 9.463], [-4.98, -1.851, 9.463], [-13.529, -1.327, 9.662], [-6.443, -0.639, 9.662], [-12.698, -3.636, 10.795], [-7.31, 1.663, 10.815], [-4.001, -0.784, 10.909], [-11.792, 0.374, 10.897], [-5.097, 0.869, 10.755], [-11.51, -1.574, 10.781], [-8.043, -0.248, 10.874], [-1.579, 2.148, 10.866], [-8.439, -2.144, 11.179], [-3.104, 3.308, 11.236], [-9.296, 0.34, 12.222], [-2.084, 0.84, 12.257], [-13.729, -1.543, 12.494], [-6.752, -0.593, 12.495], [-1.866, 4.906, 12.46], [-6.53, -2.52, 12.565], [-4.618, 3.822, 12.477], [-9.228, -3.442, 12.471], [-4.924, 1.884, 12.489], [-10.835, -2.328, 12.525], [-4.189, -0.551, 13.89], [-11.55, 0.064, 13.946], [-8.31, -2.56, 13.978], [-3.458, 3.587, 14.201], [-8.557, -0.748, 13.575], [-2.271, 2.203, 13.551], [-12.264, -1.752, 13.713], [-5.806, 0.616, 13.626], [-12.93, -3.516, 14.38], [-7.415, 1.476, 14.313], [-11.12, 2.337, 15.714], [-9.372, 4.657, 15.852], [-14.323, 4.521, 15.84], [-17.502, -0.297, 15.654], [-15.86, 2.126, 15.873], [-20.814, 2.09, 15.881], [-11.981, 4.44, 15.805], [-8.674, 2.225, 15.635], [-13.505, 1.998, 15.933], [-18.352, 2.208, 15.78], [-14.878, -0.373, 15.603], [-19.825, -0.294, 15.853], [-12.702, 3.351, 17.753], [-11.176, 5.771, 17.644], [-14.253, 0.885, 17.777], [-19.129, 0.933, 17.731], [-17.607, 3.332, 17.696], [-20.72, -1.461, 17.715], [-10.259, 3.356, 17.703], [-21.59, 0.949, 17.705], [-11.792, 0.95, 17.744], [-16.685, 0.906, 17.665], [-15.149, 3.318, 17.737], [-18.228, -1.458, 17.722], [-11.029, 2.133, 19.696], [-9.473, 4.531, 19.696], [-14.367, 4.531, 19.696], [-17.479, -0.264, 19.696], [-15.923, 2.133, 19.696], [-20.818, 2.133, 19.696], [-11.92, 4.531, 19.696], [-8.582, 2.133, 19.696], [-13.476, 2.133, 19.696], [-18.371, 2.133, 19.696], [-15.032, -0.264, 19.696], [-19.927, -0.264, 19.696], [-12.698, 3.332, 21.778], [-11.142, 5.73, 21.778], [-14.254, 0.934, 21.778], [-19.149, 0.934, 21.778], [-17.593, 3.332, 21.778], [-20.705, -1.463, 21.778], [-10.251, 3.332, 21.778], [-21.596, 0.934, 21.778], [-11.807, 0.934, 21.778], [-16.701, 0.934, 21.778], [-15.145, 3.332, 21.778], [-18.257, -1.463, 21.778]]}, "structure_relaxed_by_DFT": {"cell_angstrom": [[-1.782, 4.795, 0.0], [-12.901, -4.795, 0.0], [0.0, 0.0, 27.278]], "elements": ["O", "O", "O", "O", "Li", "Li", "Ta", "Ta", "O", "O", "O", "O", "O", "O", "Li", "Li", "Ta", "Ta", "O", "O", "O", "O", "O", "O", "Li", "Li", "Ta", "Ta", "O", "O", "O", "O", "O", "O", "Li", "Li", "Ta", "Ta", "O", "O", "O", "O", "O", "O", "Li", "Li", "Ta", "Ta", "O", "O", "O", "O", "O", "O", "Li", "Li", "Ta", "Ta", "O", "O", "Cr", "Cr", "Cr", "Cr", "Cr", "Cr", "Cr", "Cr", "Cr", "Cr", "Cr", "Cr", "Cr", "Cr", "Cr", "Cr", "Cr", "Cr", "Cr", "Cr", "Cr", "Cr", "Cr", "Cr", "Cr", "Cr", "Cr", "Cr", "Cr", "Cr", "Cr", "Cr", "Cr", "Cr", "Cr", "Cr", "Cr", "Cr", "Cr", "Cr", "Cr", "Cr", "Cr", "Cr", "Cr", "Cr", "Cr", "Cr"], "positions_angstrom": [[-14.288, -0.324, 5.5], [-6.363, -1.895, 5.5], [-5.072, 1.772, 6.428], [-10.917, -2.257, 6.429], [-4.537, -1.643, 6.149], [-12.741, 0.679, 6.149], [-8.908, 1.935, 6.781], [-0.813, -0.092, 6.781], [-9.426, 0.166, 6.499], [-2.361, 0.91, 6.499], [-8.408, -1.944, 7.792], [-2.968, 3.173, 7.793], [-12.737, -3.861, 8.012], [-7.499, 1.798, 8.012], [-1.18, 2.362, 8.211], [-7.583, -0.162, 8.21], [-3.961, 1.321, 7.727], [-10.369, -1.19, 7.727], [-4.291, -0.567, 7.999], [-11.852, 0.025, 8.0], [-5.011, 1.967, 9.244], [-10.742, -2.364, 9.244], [-9.138, 0.026, 9.415], [-2.234, 1.204, 9.415], [-8.635, -3.21, 9.463], [-2.185, -0.812, 9.463], [-13.212, 0.546, 9.463], [-4.98, -1.851, 9.463], [-13.529, -1.327, 9.662], [-6.443, -0.639, 9.662], [-12.686, -3.634, 10.8], [-7.31, 1.649, 10.79], [-3.994, -0.822, 10.877], [-11.772, 0.384, 10.795], [-5.017, 0.841, 10.733], [-11.52, -1.53, 10.73], [-8.051, -0.25, 10.881], [-1.587, 2.137, 10.879], [-8.414, -2.144, 11.062], [-3.086, 3.318, 11.142], [-9.294, 0.336, 12.241], [-2.072, 0.84, 12.259], [-13.73, -1.545, 12.494], [-6.782, -0.587, 12.538], [-1.795, 4.931, 12.584], [-6.535, -2.494, 12.846], [-4.513, 3.774, 12.513], [-9.214, -3.404, 12.414], [-4.902, 1.835, 12.432], [-10.812, -2.22, 12.423], [-4.151, -0.56, 13.805], [-11.828, 0.156, 13.691], [-8.394, -2.487, 13.82], [-3.436, 3.484, 14.087], [-8.531, -0.645, 13.686], [-2.051, 2.146, 13.637], [-12.209, -1.774, 13.622], [-5.723, 0.574, 13.586], [-12.777, -3.509, 14.284], [-7.082, 1.665, 14.42], [-10.362, 2.423, 15.788], [-8.796, 4.836, 16.034], [-13.571, 4.744, 15.782], [-16.808, -0.016, 15.885], [-15.237, 2.346, 15.977], [-20.177, 2.305, 15.993], [-11.23, 4.809, 16.146], [-7.994, 2.486, 15.992], [-12.721, 2.402, 16.131], [-17.68, 2.427, 15.892], [-14.213, -0.027, 15.88], [-19.228, -0.033, 15.91], [-12.0, 3.583, 18.1], [-10.456, 6.007, 18.095], [-13.55, 1.16, 18.07], [-18.44, 1.182, 18.027], [-16.886, 3.575, 18.029], [-20.012, -1.203, 18.06], [-9.554, 3.584, 18.092], [-20.889, 1.183, 18.077], [-11.116, 1.188, 18.092], [-16.008, 1.174, 18.029], [-14.455, 3.585, 18.059], [-17.562, -1.211, 18.029], [-10.331, 2.384, 20.168], [-8.775, 4.781, 20.168], [-13.669, 4.781, 20.168], [-16.781, -0.014, 20.168], [-15.225, 2.384, 20.168], [-20.12, 2.384, 20.168], [-11.222, 4.782, 20.168], [-7.884, 2.384, 20.168], [-12.778, 2.384, 20.168], [-17.672, 2.384, 20.168], [-14.334, -0.014, 20.168], [-19.228, -0.014, 20.168], [-12.0, 3.583, 22.251], [-10.444, 5.98, 22.251], [-13.556, 1.185, 22.251], [-18.45, 1.185, 22.251], [-16.894, 3.583, 22.251], [-20.006, -1.212, 22.251], [-9.553, 3.583, 22.251], [-20.898, 1.185, 22.251], [-11.109, 1.185, 22.251], [-16.003, 1.185, 22.251], [-14.447, 3.583, 22.251], [-17.559, -1.212, 22.251]]}, "run_times": ["search of a film's placings with PET-MAD (108 atoms): 143 s on 16 vCPUs (AMD EPYC).", "r²SCAN+rVV10 relaxation of a slab in our DFT code (108 atoms): 1,982 s on 60 vCPUs (AMD EPYC).", "r²SCAN+rVV10 relaxation of a slab in our DFT code, 5 runs (48 to 60 atoms): 118 to 259 s each on 16 vCPUs (AMD EPYC, Intel Xeon).", "r²SCAN+rVV10 levels of a slab in our DFT code (108 atoms): 233 s on 60 vCPUs (AMD EPYC)."]}